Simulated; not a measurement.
{"series": "Ir adatoms on Ni(111), under strain", "what_changes": "the biaxial strain", "about": "These values are gathered from the members' own records, and the series may have further members that aren't given here. A pair of members is compared in the methods that have both. The methods disagree on it if two put it in opposite orders, each by more than any stated margin, and it's otherwise too close to tell if one is within that margin. Signs are counted likewise. A percentage is null where the mean size is within the margin. Agreement between methods doesn't show that they're right.", "quantities": [{"quantity": "barrier for hopping, in the easiest direction, in eV", "methods_and_checks": [{"for": ["3% of biaxial compression", "1.5% of biaxial compression", "1.5% of biaxial tension", "3% of biaxial tension"], "about": "Plane-wave PAW in the DFT code. Sites and paths were searched on a learned potential that was corrected to each member's first method, and were converged in every semilocal one, while any hybrid's values are single points. A barrier for hopping is the highest saddle on the lowest route that was found from the adatom's lowest site to a copy of it, less that site's energy. On flat faces, mostly of metals, r²SCAN+rVV10's barriers have a median error of 26% against 87 measurements, which misses our mark of 20%. No strained, capped, alloyed or partly covered metal was among them."}, {"for": ["no strain"], "about": "Plane-wave PAW in the DFT code. Sites and paths were searched on a learned potential that was corrected to each member's first method, and were converged in every semilocal one, while any hybrid's values are single points. A barrier for hopping is the highest saddle on the lowest route that was found from the adatom's lowest site to a copy of it, less that site's energy. On flat faces, mostly of metals, r²SCAN+rVV10's barriers have a median error of 26% against 87 measurements, which misses our mark of 20%."}], "members": [{"member": "3% of biaxial compression", "RPBE": 0.024, "r²SCAN+rVV10": 0.036}, {"member": "1.5% of biaxial compression", "RPBE": 0.034, "r²SCAN+rVV10": 0.05}, {"member": "no strain", "RPBE": 0.055, "r²SCAN+rVV10": 0.067}, {"member": "1.5% of biaxial tension", "RPBE": 0.074, "r²SCAN+rVV10": 0.079}, {"member": "3% of biaxial tension", "RPBE": 0.092, "r²SCAN+rVV10": 0.091}], "agreement": {"margin": 0.02, "r²SCAN+rVV10 against RPBE": {"on_each_member's_sign": {"agree": 5, "disagree": 0}, "on_each_pair's_order": {"agree": 6, "disagree": 0, "too_close_to_tell": 4}, "mean_difference": 0.0088, "mean_absolute_difference_as_percent_of_the_mean_size": 16.5, "mean_absolute_difference_in_changes_between_members_as_percent_of_their_mean_size": 23.3}}}, {"quantity": "adsorption energy, in eV", "methods_and_checks": ["Plane-wave PAW in the DFT code. Sites and paths were searched on a learned potential that was corrected to each member's first method, and were converged in every semilocal one, while any hybrid's values are single points. An adsorption energy is from the clean slab and the free atom, and is negative where the atom binds. Against 26 measured adsorption energies of metal atoms, nearly all on metals, r²SCAN+rVV10's median error is 26% (0.53 eV; always guessing the measured median gives 15%), and it binds too strongly in 21. That misses our mark of 10%."], "members": [{"member": "3% of biaxial compression", "RPBE": -4.383, "r²SCAN+rVV10": -5.063}, {"member": "1.5% of biaxial compression", "RPBE": -4.446, "r²SCAN+rVV10": -5.138}, {"member": "no strain", "RPBE": -4.507, "r²SCAN+rVV10": -5.223}, {"member": "1.5% of biaxial tension", "RPBE": -4.577, "r²SCAN+rVV10": -5.295}, {"member": "3% of biaxial tension", "RPBE": -4.653, "r²SCAN+rVV10": -5.348}], "agreement": {"margin": 0.02, "r²SCAN+rVV10 against RPBE": {"on_each_member's_sign": {"agree": 5, "disagree": 0}, "on_each_pair's_order": {"agree": 10, "disagree": 0}, "mean_difference": -0.7, "mean_absolute_difference_as_percent_of_the_mean_size": 15.5, "mean_absolute_difference_in_changes_between_members_as_percent_of_their_mean_size": 14.9}}}]}